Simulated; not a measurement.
{"formula": "Ni5(SeO3)4Cl2", "space_group": "P-1", "property": "band gap", "method": {"name": "HSE06, without phonons or spin–orbit coupling", "program": "dft", "known_error": "In our tests on 44 magnetic insulators of 3d metals, HSE06 missed the measured gap, mostly an edge of absorption, by 0.7 eV on average, and was usually too wide."}, "notes": ["The least direct gap is taken within one spin.", "Excitations within a partly filled d shell can absorb light far below this gap.", "Coordinates of k are in the reciprocal axes of the conventional cell.", "The remaining notes are on the crystal's structure and ground state.", "r²SCAN+U can choose the wrong magnetic order, or give one to a crystal that really has none."], "caution": "The crystal's structure or ground state is in some doubt; see the notes after the results.", "structure": {"cell": {"a": 8.114, "b": 9.302, "c": 9.414, "alpha": 101.92, "beta": 105.82, "gamma": 91.64}, "sites": [["Ni", "2i", 0.0358, 0.3861, 0.3696], ["Ni", "2i", 0.0864, 0.0109, 0.6772], ["Ni", "2i", 0.2361, 0.3076, 0.0575], ["Ni", "2i", 0.2565, 0.3935, 0.6941], ["Ni", "2i", 0.4225, 0.7554, 0.7745], ["Se", "2i", 0.1567, 0.6064, 0.9308], ["Se", "2i", 0.1754, 0.7348, 0.4061], ["Se", "2i", 0.2844, 0.1841, 0.389], ["Se", "2i", 0.446, 0.1165, 0.8247], ["Cl", "2i", 0.0183, 0.1305, 0.8983], ["Cl", "2i", 0.4503, 0.514, 0.2211], ["O", "2i", 0.0117, 0.6141, 0.4276], ["O", "2i", 0.0642, 0.1643, 0.3225], ["O", "2i", 0.0598, 0.4084, 0.1564], ["O", "2i", 0.107, 0.9033, 0.4658], ["O", "2i", 0.1967, 0.4262, 0.8955], ["O", "2i", 0.2101, 0.6349, 0.7695], ["O", "2i", 0.2844, 0.3661, 0.4793], ["O", "2i", 0.2799, 0.1789, 0.7004], ["O", "2i", 0.3273, 0.9554, 0.8082], ["O", "2i", 0.334, 0.1954, 0.2263], ["O", "2i", 0.3441, 0.7235, 0.5485], ["O", "2i", 0.4462, 0.2237, 0.9946]], "relaxed_in": "r²SCAN+U (U = 2.4 eV on Ni)", "starting_structure": "a calculated one from the Materials Project"}, "values": {"band_gap_eV": 4.18, "gap_type": "between opposite spins", "valence_top_at": "zone-boundary point k = (0.5, 0, −0.5)", "conduction_bottom_at": "zone-boundary point k = (0.5, 0, 0)", "least_direct_gap_eV": 4.26, "least_direct_gap_at": "zone-boundary point k = (0.5, 0, 0)", "sizes_of_the_largest_moments_within_atomic_spheres_μB": {"Ni": 1.71}}, "ground_state": {"method": "r²SCAN+U", "program": "dft", "energy_above_hull_meV_per_atom": 0, "band_gap_eV": 3.16, "magnetic_order": "ferrimagnetic", "kind_of_order_is_decided_in_this_method": false}, "notes_on_the_results": {"notes": ["The valence top is in the majority spin, and the conduction bottom in the other.", "The remaining notes are on the crystal's structure and ground state.", "The magnetic order is undecided, since the lowest states are too close to rank with confidence.", "The gap depends on the order: in r²SCAN+U and on the same k-points, another state, with opposed spins and no net moment, has a gap that is 0.09 eV wider."]}, "run_times": {"this_property": ["HSE06 single point with band energies (46 atoms, 8 k-points, bands at 5 k-points, spin-polarised): 92 s on 32 vCPUs (AMD EPYC)."]}}